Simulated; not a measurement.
{"formula": "AgCd2InSe4", "space_group": "I-42m", "property": "point defect", "of": {"defect": "Cd on Ag's site"}, "method": {"name": "HSE06 supercell at one k-point, with the atoms held where r²SCAN+rVV10 left them after a search in PBEsol, and corrected for its size", "program": "VASP 6.6.1, with our DFT code for the band gap and the permittivities, and pydefect 0.10.1 for the correction", "known_error": "This sort of defect wasn't checked systematically, but donors' levels deeper than 0.1 eV were 0.3 eV from measured ones on average, and anion vacancies' 0.5 eV."}, "notes": ["Charges from +1 to −1 were calculated, in a supercell of 48 atoms whose images lie 11.4 Å apart. There, at one mean-value k-point, away from Γ, VASP relaxed eight defect structures with PBEsol, and then, with r²SCAN+rVV10, the best at each charge that the defect held. A relaxation stops, often at its first step in the second functional, once it is predicted to gain under 4 meV more in the first or 8 meV in the second, and that gain is counted. One that runs out of steps may have up to 50 meV left. The size correction (after Kumagai and Oba) uses a static permittivity of 10.4 to 10.6 by axis.", "Only the nearest neighbours are listed, so longer bonds may be left out.", "A shallow level's depth isn't the hybrid's own, since the model takes its mass and permittivity from the study in r²SCAN.", "The remaining notes are on the crystal's structure and ground state.", "r²SCAN+rVV10 puts Cu's and Ag's filled d levels too high, so such a compound's gap is typically 0.6 to 1.1 eV too narrow, and can close."], "caution": "Some of these results are doubtful; see the notes after them.", "structure": {"cell": {"a": 6.115, "c": 11.978}, "sites": [["Ag", "2a", 0, 0, 0], ["Cd", "4d", 0, 0.5, 0.25], ["In", "2b", 0, 0, 0.5], ["Se", "8i", 0.2468, 0.2468, 0.3769]], "relaxed_in": "r²SCAN+rVV10", "starting_structure": "a calculated one from the Alexandria database"}, "values": {"host_band_gap_eV": 1.19, "stable_charges": [1, 0], "transition_levels": [{"charges": "+1/0", "above_valence_band_eV": 1.18, "below_conduction_band_eV": 0.01, "kind": "shallow donor"}]}, "ground_state": {"method": "r²SCAN+rVV10", "program": "our DFT code", "energy_above_hull_meV_per_atom": 1, "magnetic_order": "none"}, "notes_on_the_results": {"notes": ["VASP then ran HSE06 on two of the defect's structures and on the perfect cell, with the atoms held. Those are the states that were stable in r²SCAN or might become so, and the hybrid hasn't tested any other charge. The valence-band top is the perfect cell's highest level, moved by r²SCAN's step from its k-point to the true top, and the gap of 1.2 eV is HSE06's by our DFT code.", "As the Fermi level rises through the gap, the defect's charge goes from +1 to 0. (+1/0) is shallow: no deeper state of its electron was found, and a hydrogen-like model with a calculated band mass of 0.1 free-electron masses binds it by roughly 0.013 eV. No negative state was found to be stable in the gap.", "Counting from the valence-band top, the study from r²SCAN+rVV10's energies, in the same gap, has (+1/0) shallow, about 0.013 eV from the conduction-band bottom by a hydrogen-like model.", "At a charge of +1, it has 4 Se at 2.68 Å, where Ag had 4 Se at 2.64 Å.", "In HSE06 some of the charge is in a band at a charge of 0, so that state is left out.", "At a charge of −1 the extra electrons spread widely from each of the search's usual starting structures that settled in PBEsol, whose conduction band lies too low. So four distorted starting structures were relaxed again at a k-point where that band lies 0.62 eV higher. The lowest structure that kept those electrons localised gave no such state back at the usual k-point, with its atoms held. A DX centre isn't ruled out.", "These further numbers aren't settled. A state at a charge of 0 isn't counted, since some of the charge is in a band. If it is counted, then by HSE06's own states, at +1 and 0, (+1/0) lies 0.75 eV inside the conduction band. The energy of so spread an electron depends on the cell. At its one k-point, the perfect crystal's lowest empty level lies 1.08 eV above the conduction-band bottom, and the electron gains up to 0.10 eV by exchange with itself."]}, "run_times": {"this_property": ["Our DFT code, r²SCAN single point, 2 runs (8 atoms): 6 s (75 k-points) and 12 s (200 k-points) on 4 vCPUs (Intel Xeon 6975P-C).", "Our DFT code, r²SCAN single point with band energies, 3 runs (8 atoms): from 8 s (75 k-points, bands at 4 k-points) to 14 s (5×5×5 k-mesh, bands at 70 k-points) on 4 vCPUs, summing to 31 s.", "Our DFT code, HSE06 single point (8 atoms, 75 k-points): 36 s on 16 vCPUs (AMD EPYC).", "Our DFT code, r²SCAN DFPT Γ-point phonons, permittivity and Born charges with their ground state (8 atoms, 200 k-points, further k-points of its own for the field's response): 4.3 min on 4 vCPUs (Intel Xeon 6975P-C).", "pydefect, finite-size charge corrections, 9 runs: 2 to 3 s each on 4 vCPUs, summing to 21 s.", "Its runs, timed or not, include those on the perfect crystal, and the semilocal search for the defect's structures."]}}